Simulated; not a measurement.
{"formula": "CaLaIrO6", "space_group": "P-31c", "property": "orbital make-up of the electronic states", "method": {"name": "r²SCAN, with Löwdin's projections of the states", "program": "our DFT code", "known_error": "In our tests on 61 crystals, our DFT code and VASP agreed within 0.05 eV on a centre and 1 point on a share nine times in ten, but another choice of orbitals often changes a share by 10 to 60% of itself, and typically moves a centre by 0.1 eV, or by 0.3 for an early metal's d and 0.7 for a metal's p."}, "notes": ["Our DFT code projects the states on free atoms' orbitals, made orthogonal by Löwdin's method, and our own script averages over energy, so counts and shares are approximate.", "A shell's centre is the mean energy of the middle 80% of its filled states, over all its element's atoms, and its marks are the means around their 10% and 90% points. Its count includes its share of the bonds, so a formally empty shell has one too.", "What a shell has below the lowest energy that is counted, as in the 2s bands of N, O and F, is left out, so its count can be short.", "Energies are from the Fermi level, and states are counted down to −12 eV. A shell may have gaps between its marks, so its centre is a mean and needn't be a level. Weight in a distant band can pull a mark far out, and the centre too.", "Densities of states are of both spins, and are converged to about 5%, except beside narrow peaks and in dips. Those at the Fermi level are averaged over about 0.1 eV, so beside a steep edge they take in its tail.", "The rest of the states lies in shells that aren't named, such as most elements' outer s, or in no orbital, as between the atoms. Most metals' empty p shells aren't projected on, so their neighbours' counts and shares take in part of that weight.", "The empty d shell of Ca is projected on for the shares, and not for the counts.", "The d shells of Ca and La are wide enough to take in part of the neighbours' states, so their weight in the filled states and at the Fermi level can be too high.", "The f shell of La is empty in the free atom, so its count is mixed in from other states, and its weight in the filled states and at the Fermi level depends much on the projection.", "These states are calculated without spin–orbit coupling, which would split Ir 5d.", "The remaining notes are on the crystal's structure and ground state.", "Without a U, r²SCAN can turn an insulating oxide or halide with moments into a metal.", "The magnetic orders were compared without spin–orbit coupling, which is strong on Ir, and can change which is lowest.", "r²SCAN can give a metal moments that are too large, or that the real one lacks, and can choose the wrong order."], "caution": "The crystal's structure or ground state is in some doubt; see the notes after the results.", "structure": {"cell": {"a": 5.559, "c": 9.825}, "sites": [["Ca", "2c", "1/3", "2/3", 0.25], ["La", "2b", 0, 0, 0], ["Ir", "2d", "2/3", "1/3", 0.25], ["O", "12i", 0.0548, 0.3855, 0.6396]], "relaxed_in": "r²SCAN", "starting_structure": "a calculated one from the Alexandria database"}, "values": {"filled_shells": {"La 5d": {"electrons_per_atom": 1.0, "centre_eV": -3.12, "lower_mark_eV": -6.3, "upper_mark_eV": -1.0}, "La 4f": {"electrons_per_atom": 0.2, "centre_eV": -2.11, "lower_mark_eV": -4.9, "upper_mark_eV": -0.7}, "Ir 5d": {"electrons_per_atom": 5.8, "centre_eV": -5.78, "lower_mark_eV": -6.6, "upper_mark_eV": -1.6}, "O 2p": {"electrons_per_atom": 4.8, "centre_eV": -2.64, "lower_mark_eV": -5.9, "upper_mark_eV": -1.0}}, "states_at_the_fermi_level_per_eV_per_atom": 0.49, "mean_states_per_eV_per_atom_in_ranges_from_the_fermi_level": {"−1.5 to 0 eV": 0.63, "−0.3 to 0 eV": 0.49, "0 to 0.3 eV": 0.37, "0 to 1.5 eV": 0.3}, "shares_at_the_fermi_level_percent": {"O 2p": 60, "Ir 5d": 34, "La 4f": 1, "La 5d": 1, "Ca 3d": 1, "the rest": 3}, "states_at_the_fermi_level_per_eV_per_atom_of_its_element": {"Ca 3d": 0.047, "La 5d": 0.049, "La 4f": 0.058, "Ir 5d": 1.49, "O 2p": 0.45}}, "ground_state": {"method": "r²SCAN", "program": "our DFT code", "energy_above_hull_meV_per_atom": 109, "magnetic_order": "ferromagnetic"}, "notes_on_the_results": {"notes": ["Within 1.5 eV of the Fermi level the density of states, per eV and atom and averaged over about 0.1 eV, is highest (1.37) at −1.45 eV. It stays above half of that from −2.53 to −0.93 eV, which reaches beyond those 1.5 eV. Within 1.5 eV of the Fermi level it is lowest (0.000) at the upper end of that range.", "The remaining notes are on the crystal's structure and ground state.", "The Ir ions lie on a symmetry axis and, by a rough count from the net moment, may have their d level partly filled. Uniform strains that split it led to no clearly lower state, but no run started from a Jahn–Teller distortion that alternates from ion to ion. So r²SCAN could have missed a gap that needs such a distortion, or an order of the orbitals or charges."]}, "run_times": {"this_property": ["Our DFT code, r²SCAN single point with density of states, 2 runs (18 atoms, 256 k-points, 1,372-point k-mesh for the density of states, spin-polarised): 51 to 57 s each on 16 vCPUs (AMD EPYC).", "Of these, the runs added for the analysis of the shells (methods run: r²SCAN) used 15 vCPU-minutes.", "Of these, the runs added for the analysis of the Fermi level (methods run: r²SCAN) used 14 vCPU-minutes.", "A calculation may also rest on runs that weren't added for it."]}}